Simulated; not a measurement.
{"formula": "Na4Cr2O8·3H2O", "space_group": "Fdd2", "property": "refractive index and optical absorption", "method": {"name": "r²SCAN by independent particles, moved to HSE06's gap, without excitons, local fields, phonons or spin–orbit coupling", "program": "dft", "known_error": "In our tests on 54 crystals with direct gaps over 1.2 eV, it missed the refractive index measured below the gap by 3% on average, while Abbe numbers were about a quarter too high, and absorption near the edge was often only half the measured."}, "notes": ["The chromate ion also absorbs light below this gap, by an excitation within the ion, so the gap is no edge of absorption. The onsets and the Abbe number are then too high, and the index too low.", "The onsets share the error of HSE06's gap. We have no test on chromates, and in our tests on 35 oxides of other early transition metals with wide gaps, HSE06 lay 1.0 eV above the measured edge of absorption on average.", "Coordinates of k are in the reciprocal axes of the conventional cell.", "The remaining notes are on the crystal's structure and ground state.", "In a chromate or an alkali metal's vanadate, the gap in r²SCAN can be too wide, as four were by 15 to 23% in our tests."], "structure": {"cell": {"a": 8.596, "b": 34.828, "c": 6.742}, "sites": [["Na", "16b", 0.0428, 0.2463, 0], ["Na", "16b", 0.0883, 0.344, 0.8089], ["Cr", "16b", 0.0136, 0.0621, 0.0653], ["O", "8a", 0, 0, 0.525], ["O", "16b", 0.0544, 0.3941, 0.5657], ["O", "16b", 0.1033, 0.0535, 0.2772], ["O", "16b", 0.1131, 0.3972, 0.0451], ["O", "16b", 0.1171, 0.2176, 0.2916], ["O", "16b", 0.1108, 0.3072, 0.1323], ["H", "16b", 0.0269, 0.0214, 0.4352], ["H", "16b", 0.0641, 0.1647, 0.7313], ["H", "16b", 0.0761, 0.1354, 0.9013]], "relaxed_in": "r²SCAN", "starting_structure": "a calculated one from the Materials Project"}, "values": {"refractive_index_at_long_wavelengths": 1.79, "electronic_permittivity": 3.2, "refractive_index_at_589_nm": 1.84, "refractive_index_at_589_nm_by_polarisation": {"along a": 1.84, "along b": 1.85, "along c": 1.83}, "birefringence_at_long_wavelengths": 0.018, "birefringence_at_589_nm": 0.021, "abbe_number": 20, "onset_of_direct_absorption_at_1_per_μm_eV": 4.5, "onset_above_band_gap_eV": 0.0, "onset_of_direct_absorption_at_10_per_μm_eV": 4.54, "direct_absorption_at_589_nm_per_μm": 0, "efficiency_of_an_ideal_solar_cell_0.5_μm_thick_by_direct_absorption_percent": 0.0}, "ground_state": {"method": "r²SCAN", "program": "dft", "energy_above_hull_meV_per_atom": 0, "magnetic_order": "none"}, "notes_on_the_results": {"notes": ["Every transition is moved up by 1.18 eV, which makes the least direct gap 4.50 eV, as in HSE06. That is also its band gap.", "The transition across r²SCAN's least direct gap, at the zone-boundary point k = (0.5, 0.5, 0.5), is weak: its Kane energy 2|p|²/m is 0.18 eV, as a mean over polarisations (0.12 along a, 0.26 along b and 0.17 along c). That is summed over the 2 transitions within about 0.03 eV of the lowest. The first transition at that point whose mean Kane energy is 1 eV or more lies 2.22 eV higher. But absorption is strong just above that gap, so the transition across the least direct gap doesn't describe the edge.", "Up to 11 eV, the mean ε₂, smoothed by 0.1 eV, has 6 peaks, of which the lowest in energy and the most prominent are 6.9 at 4.9 eV, 3.8 at 6.7 eV, 4.9 at 8.6 eV and 2.8 at 9.5 eV."]}, "run_times": {"this_property": ["HSE06 single point with band energies (46 atoms, 15 k-points, bands at 4 k-points): 45 s on 16 vCPUs (AMD EPYC).", "r²SCAN single point with independent-particle optics (46 atoms, 35 k-points, 274 bands, k·p interpolation between the k-points): 2.9 min on 4 vCPUs (AMD EPYC).", "r²SCAN single point with independent-particle optics (46 atoms, 35 k-points, 1 k-point for the optics, 87 empty bands): 32 s on 16 vCPUs (AMD EPYC).", "Together these used 32 vCPU-minutes."]}}